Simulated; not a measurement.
{"formula": "PbBi2Ta2O9", "space_group": "Cmcm", "property": "orbital make-up of the electronic states", "method": {"name": "r²SCAN, with Löwdin's projections of the states", "program": "our DFT code", "known_error": "In our tests on 61 crystals, our DFT code and VASP agreed within 0.05 eV on a centre and 1 point on a share nine times in ten, but another choice of orbitals often changes a share by 10 to 60% of itself, and typically moves a centre by 0.1 eV, or by 0.3 for an early metal's d and 0.7 for a metal's p."}, "notes": ["Our DFT code projects the states on free atoms' orbitals, made orthogonal by Löwdin's method, and our own script averages over energy, so counts and shares are approximate.", "A shell's centre is the mean energy of the middle 80% of its filled states, over all its element's atoms, and its marks are the means around their 10% and 90% points. Its count includes its share of the bonds, so a formally empty shell has one too.", "What a shell has below the lowest energy that is counted, as in the 2s bands of N, O and F, is left out, so its count can be short.", "Energies are from the valence-band top, and states are counted down to −12 eV, or −17 for Pb 6s and Bi 6s. A shell may have gaps between its marks, so its centre is a mean and needn't be a level. Weight in a distant band can pull a mark far out, and the centre too.", "The shares of the highest filled and the lowest empty state are means over any states that are degenerate with them. Those within 0.3 eV can differ, since a flatter band nearby can outweigh that state.", "The rest of the states lies in shells that aren't named, such as most elements' outer s, or in no orbital, as between the atoms. Most metals' empty p shells aren't projected on, so their neighbours' counts and shares take in part of that weight.", "These states are calculated without spin–orbit coupling, which would split Bi 6p, Pb 6p and Ta 5d."], "caution": "The crystal's structure or ground state is in some doubt; see the notes after the results.", "values": {"filled_shells": {"Pb 6s": {"electrons_per_atom": 1.9, "centre_eV": -5.19, "lower_mark_eV": -7.4, "upper_mark_eV": -0.4}, "Pb 6p": {"electrons_per_atom": 0.8, "centre_eV": -3.56, "lower_mark_eV": -5.3, "upper_mark_eV": -1.5}, "Bi 6s": {"electrons_per_atom": 1.8, "centre_eV": -8.52, "lower_mark_eV": -10.2, "upper_mark_eV": -1.5}, "Bi 6p": {"electrons_per_atom": 1.3, "centre_eV": -3.7, "lower_mark_eV": -5.3, "upper_mark_eV": -1.6}, "Ta 5d": {"electrons_per_atom": 2.3, "centre_eV": -4.2, "lower_mark_eV": -6.2, "upper_mark_eV": -2.2}, "O 2p": {"electrons_per_atom": 4.9, "centre_eV": -2.77, "lower_mark_eV": -5.4, "upper_mark_eV": -1.0}}, "shares_within_0.3_eV_of_the_valence_band_top_percent": {"O 2p": 76, "Pb 6s": 18, "Ta 5d": 2, "Bi 6s": 1, "Pb 6p": 1, "the rest": 2}, "shares_within_0.3_eV_of_the_conduction_band_bottom_percent": {"Ta 5d": 91, "O 2p": 4, "Bi 6p": 3, "the rest": 1}, "shares_of_the_highest_filled_state_percent": {"O 2p": 71, "Pb 6s": 25, "Ta 5d": 1, "Bi 6s": 1, "the rest": 1}, "shares_of_the_lowest_empty_state_percent": {"Ta 5d": 91, "Bi 6p": 6, "Pb 6p": 1, "the rest": 2}}, "structure": {"cell": {"a": 24.987, "b": 5.56, "c": 5.551}, "sites": [["Pb", "4c", 0, 0.2487, 0.25], ["Bi", "8g", 0.2004, 0.2902, 0.25], ["Ta", "8g", 0.0855, 0.7484, 0.25], ["O", "4c", 0, 0.7938, 0.25], ["O", "8e", 0.0876, 0, 0], ["O", "8e", 0.2493, 0, 0], ["O", "8e", 0.4304, 0, 0], ["O", "8g", 0.1587, 0.6751, 0.25]], "relaxed_in": "r²SCAN", "starting_structure": "a calculated one from the Materials Cloud three-dimensional crystals database, as copied in the data set Massive Atomic Diversity"}, "ground_state": {"method": "r²SCAN", "program": "our DFT code", "energy_above_hull_meV_per_atom": 12, "magnetic_order": "none"}, "notes_on_the_results": {"notes": ["The remaining notes are on the crystal's structure and ground state.", "Another structure of this formula, one built by analogy with a form of PbBi₂Nb₂O₉, in space group Cmc2_1, lies 6 meV per atom below the crystal.", "Without spin–orbit coupling, a wide gap in r²SCAN of an oxide of Bi is typically within about 10% of the measured edge of absorption."]}, "run_times": {"this_property": ["Our DFT code, r²SCAN single point with density of states (28 atoms, 5×5×5 k-mesh, 10×10×10 k-mesh for the density of states): 67 s on 16 vCPUs (AMD EPYC)."]}}